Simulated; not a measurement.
{"formula": "Zr6MnAs2", "space_group": "P-62m", "property": "plasma frequency and Fermi velocity", "method": {"name": "r²SCAN", "program": "The DFT code and BoltzTraP2 26.3.1", "known_error": "In our tests on 28 metals, its plasma frequencies missed the measured ones by 13% in the median and were mostly too high, most of all in the magnets Fe and FeSn, at 1.7 and 2.6 times the measured."}, "notes": ["BoltzTraP2 interpolated the bands from 270 irreducible k-points. The sums over the Fermi surface are at 300 K, without spin–orbit coupling, averaged over magnetic domains. The plasma frequency is Drude's, unscreened. All electrons are taken to have one mean free path λ, which isn't calculated. Correlations that make electrons heavier are left out.", "These are the figures of the magnetic order that is given, and can change much with that order.", "The remaining notes are on the crystal's structure and ground state.", "r²SCAN can give a metal moments that are too large, or that the real one lacks, and can choose the wrong order."], "structure": {"cell": {"a": 7.456, "c": 3.715}, "sites": [["Zr", "3f", 0.414, 0, 0], ["Zr", "3g", 0.7506, 0, 0.5], ["Mn", "1a", 0, 0, 0], ["As", "2d", "1/3", "2/3", 0.5]], "relaxed_in": "r²SCAN", "starting_structure": "a calculated one from the Open Quantum Materials Database"}, "values": {"plasma_frequency_eV": 2.05, "rms_fermi_velocity_1e5_m_per_s": 2.32, "resistivity_times_mean_free_path_1e-16_ohm_m2": 29.3, "lowest_plasma_frequency_eV": 1.57, "highest_plasma_frequency_eV": 2.77, "resistivity_times_mean_free_path_along_best_axis_1e-16_ohm_m2": 16.7, "resistivity_times_mean_free_path_along_worst_axis_1e-16_ohm_m2": 47.1}, "ground_state": {"method": "r²SCAN", "program": "dft", "energy_above_hull_meV_per_atom": 50, "magnetic_order": "antiferromagnetic"}, "notes_on_the_results": {"notes": ["The plasma frequency is 1.57 eV in the ab plane and 2.77 along c, with a root mean square of 2.05. On their own k-mesh, these sums have 0.59 states per eV and atom at the Fermi level.", "The resistivity times λ is 47.1 × 10⁻¹⁶ Ω m² in the ab plane and 16.7 along c, with a harmonic mean of 29.3."]}, "run_times": {"this_property": ["r²SCAN single point with band energies, 5 runs (18 atoms, 312 k-points, spin-polarised): from 98 s (bands at 48 k-points) to 3.8 min (bands at 320 k-points) on 16 vCPUs (AMD EPYC), summing to 13 min.", "BoltzTraP2, band interpolation and Boltzmann transport, 3 runs (18 atoms, 20 bands): from 3 s (120 irreducible k-points) to 5 s (270 irreducible k-points) on 4 vCPUs (AMD EPYC), summing to 12 s.", "Together these used 3.4 vCPU-hours."]}}